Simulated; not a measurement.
{"formula": "CsTa3O6(SeO3)2", "space_group": "P-3m1", "property": "point defect", "of": {"defect": "O vacancy", "site": ["O", "6i", 0.4925, 0.5075, 0.8233]}, "method": {"name": "HSE06 supercell at one k-point, with the atoms held where r²SCAN left them after a search in PBEsol, and corrected for its size", "program": "VASP 6.6.1, with our DFT code for the band gap and the permittivities, and pydefect 0.10.1 for the correction", "known_error": "Seven anion vacancies' levels were 0.5 eV from measured ones on average."}, "notes": ["In such a compound of Ta, HSE06's gap may be too wide as well as too narrow, and the levels' depths err with it.", "The remaining notes are on the crystal's structure and ground state.", "In a wide-gap oxide of Ti, V, Nb, Ta, Mo or W, the gap in r²SCAN is typically 0 to 15% below the measured edge of absorption, by our tests."], "caution": "Some of these results are doubtful; see the notes after them.", "structure": {"cell": {"a": 5.549, "c": 10.662}, "sites": [["Cs", "1a", 0, 0, 0], ["Ta", "1b", 0, 0, 0.5], ["Ta", "2d", "1/3", "2/3", 0.3016], ["Se", "2d", "1/3", "2/3", 0.7501], ["O", "6i", 0.1658, 0.8342, 0.3918], ["O", "6i", 0.4925, 0.5075, 0.8233]], "relaxed_in": "r²SCAN", "starting_structure": "a measured one from the Crystallography Open Database"}, "values": {"host_band_gap_eV": 4.14, "stable_charges": [2, 0], "further_charges_may_be_stable": true, "transition_levels": [{"charges": "+2/0", "above_valence_band_eV": 2.62, "below_conduction_band_eV": 1.53}]}, "ground_state": {"method": "r²SCAN", "program": "our DFT code", "energy_above_hull_meV_per_atom": 0, "magnetic_order": "none"}, "notes_on_the_results": {"notes": ["Charges from +2 to 0 were calculated, in a supercell of 54 atoms whose images lie 9.6 Å apart. There, at one mean-value k-point, away from Γ, VASP relaxed six defect structures with PBEsol, and then, with r²SCAN, the best at each charge that the defect held. A relaxation stops, often at its first step in the second functional, once it is predicted to gain under 4 meV more in the first or 8 meV in the second, and that gain is counted. One that runs out of steps may have up to 50 meV left. The size correction (after Kumagai and Oba) uses a static permittivity of 8 to 61 by axis. Of two sites it is on the one that is lowest at a charge of +2, by 0.08 eV in PBEsol. Its other charges were started only there, and on another site its levels may differ.", "VASP then ran HSE06 on three of the defect's structures and on the perfect cell, with the atoms held. Those are the states that were stable in r²SCAN or might become so, and the hybrid hasn't tested any other charge. The valence-band top is the perfect cell's highest level, moved by r²SCAN's step from its k-point to the true top, and the gap of 4.1 eV is HSE06's by our DFT code. These values leave out spin–orbit coupling, which narrows the ground state's gap by 0.08 eV.", "As the Fermi level rises through the gap, the defect's charge goes from +2 to 0. (+2/0) lies 2.62 eV above the valence-band top and 1.53 eV below the conduction-band bottom. It takes more than one electron at once (negative U), and there the charge +1 lies 0.10 eV higher. No negative state was found to be stable in the gap.", "Counting from the valence-band top, the study from r²SCAN's energies, in the same gap, has (+2/0) at 2.58 eV.", "At a charge of +2, its nearest Se (at first 1.72 Å away) moves about 0.75 Å outwards. At a charge of 0, its nearest Se (at first 1.72 Å away) moves about 0.1 Å inwards.", "At a charge of +2, HSE06 leaves a force of 0.7 eV/Å, net of any in the perfect cell, on an atom, so that state might gain up to some tenths of an eV by relaxing.", "No run was made at a negative charge, since the search stops where PBEsol shows no level of the defect's own for more electrons, so such a state isn't ruled out."]}, "run_times": {"this_property": ["Our DFT code, r²SCAN single point (18 atoms, 48 k-points): 10 s on 4 vCPUs (Intel Xeon).", "Our DFT code, HSE06 single point with band energies (18 atoms, 36 k-points, bands at 1 k-point): 47 s on 16 vCPUs (AMD EPYC).", "Our DFT code, r²SCAN single point with band energies (18 atoms, 81 k-points, bands at 4 k-points): 12 s on 4 vCPUs (Intel Xeon).", "Our DFT code, r²SCAN DFPT Γ-point phonons, permittivity and Born charges with their ground state (18 atoms, 48 k-points, further k-points of its own for the field's response): 40 s on 16 vCPUs (AMD EPYC).", "pydefect, finite-size charge corrections, 9 runs: 2 to 3 s each on 4 vCPUs (AMD EPYC), summing to 21 s.", "Its runs, timed or not, include those on the perfect crystal, and the semilocal search for the defect's structures."]}}